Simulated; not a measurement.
{"formula": "Rb2RaO2", "space_group": "P2_1/c", "property": "relaxed structure and formation energy", "method": {"name": "r²SCAN+rVV10", "program": "dft", "known_error": "On compounds with a large volume per atom in our tests, it missed measured formation enthalpies by 0.06 eV per atom and volumes by 1.7% on average."}, "notes": ["A learned potential took the relaxation's first steps, and DFT finished it. No distortion of lower symmetry was looked for, except any that an order of spins or orbitals brings, so the crystal may be unstable against one.", "The values with spin–orbit coupling rest on a further run, with no atom moved. All the others leave it out.", "The hull is built from a list of measured and predicted phases of these elements, in the same method. Most of those were relaxed by a learned potential and then loosely by DFT, which in a few left the potential's cell as it was.", "A label such as Rb1 counts that element's sites, in the structure's order.", "The formation energy is relative to bcc Rb, bcc Ra and O₂ molecules.", "Nearly all the compounds of Ra from which the hull is built are copies of like elements' compounds, so a missing competing phase is likelier than usual.", "Radium has no stable isotope, so this crystal is radioactive.", "The gap in r²SCAN+rVV10 is typically 20 to 30% too narrow, by our tests."], "values": {"formation_energy_eV_per_atom": -1.674, "energy_above_hull_meV_per_atom": 42, "cohesive_energy_eV_per_atom": 3.48, "band_gap_eV": 1.64, "gap_is_direct": true, "least_direct_gap_eV": 1.64, "density_g_per_cm3": 5.51, "volume_Å3_per_atom": 25.87, "magnetic_order": "none", "formation_energy_with_spin_orbit_eV_per_atom": -1.679, "band_gap_with_spin_orbit_eV": 1.59, "least_direct_gap_with_spin_orbit_eV": 1.59, "dimensions_of_bonding": 3, "is_polar": false, "nearest_neighbours_Å": {"Ra–O": 2.53, "Rb–O": 2.76}, "neighbours": {"Rb1": "4 O at 2.84 to 3.21 Å [RbO₄ tetrahedron, uneven bonds, angles 101 to 123°]", "Rb2": "5 O at 2.76 to 3.22 Å [distorted RbO₅ square pyramid; 1 more O at 3.63 Å]", "Ra": "4 O at 2.53 to 2.66 Å [RaO₄, with angles of 81 to 124°]", "O1": "1 Ra at 2.57 Å and 6 Rb at 2.84 to 3.22 Å", "O2": "3 Ra (1 at 2.53, 1 at 2.65 and 1 at 2.66 Å) and 3 Rb (1 at 2.76, 1 at 3.13 and 1 at 3.19 Å)"}, "shortest_distances_of_other_pairs_Å": {"Rb–Rb": 3.4, "Rb–Ra": 3.54, "Ra–Ra": 3.86}, "lowest_mixture_of_other_formulas": [{"formula": "Rb2O", "space_group": "Fm-3m", "share_of_atoms": 0.6, "formation_energy_eV_per_atom": -1.123, "structure_is_from": "the Materials Project"}, {"formula": "RaO", "space_group": "P6_3/mmc", "share_of_atoms": 0.4, "formation_energy_eV_per_atom": -2.607, "structure_is_by_analogy": true}], "energy_above_that_mixture_meV_per_atom": 42}, "structure": {"cell": {"a": 9.978, "b": 7.321, "c": 7.089, "beta": 92.43}, "sites": [["Rb", "4e", 0.0051, 0.2502, 0.0166], ["Rb", "4e", 0.3295, 0.6688, 0.4602], ["Ra", "4e", 0.3542, 0.1453, 0.38], ["O", "4e", 0.1495, 0.5285, 0.7394], ["O", "4e", 0.4588, 0.0628, 0.7194]], "relaxed_in": "r²SCAN+rVV10", "before_relaxation": {"source": "a guess, made by putting other elements into another crystal's structure, with its cell estimated from like compounds, by learned potentials and a fit to DFT's volumes", "space_group": "P2_1/c", "cell": {"a": 10.025, "b": 7.521, "c": 7.359, "beta": 94.32}, "sites": [["Rb", "4e", 0.0014, 0.2417, 0.0469], ["Rb", "4e", 0.3264, 0.6543, 0.4202], ["Ra", "4e", 0.358, 0.1289, 0.3591], ["O", "4e", 0.1563, 0.5407, 0.7149], ["O", "4e", 0.4584, 0.0871, 0.7035]]}}, "notes_on_the_results": {"notes": ["Through its 4 O, Ra shares an edge with 1 Ra, and corners with 4 Ra (Ra–O–Ra 93 to 156°). That count leaves out Rb.", "Another structure of this formula, one built by analogy with a form of Rb₂MgO₂, in space group Ibam, lies 54 meV per atom above the crystal.", "No moments survive from a start with parallel spins.", "The band gap is direct, at Γ."]}, "run_times": {"relaxation_and_ground_state": ["The learned potential PET-MAD, first guess at the structure, which DFT may not use (20 atoms): 10 s on 4 vCPUs (AMD EPYC).", "r²SCAN+rVV10 single point, 2 runs (20 atoms): 33 s (72 k-points) and 37 s (3×3×3 k-mesh, spin-polarised) on 16 vCPUs (Intel Xeon).", "r²SCAN+rVV10 single point (20 atoms, 12 k-points): 44 s on 4 vCPUs (Intel Xeon).", "r²SCAN+rVV10 relaxation (20 atoms, 3×3×3 k-mesh, 11 steps): 4.7 min on 16 vCPUs (Intel Xeon).", "r²SCAN+rVV10 single point with band energies, 2 runs (20 atoms, 24 k-points): 23 s (bands at 5 k-points) and 41 s (bands at 53 k-points) on 16 vCPUs (Intel Xeon).", "r²SCAN+rVV10+SOC single point with band energies (20 atoms, 12 k-points, bands at 12 k-points): 2.2 min on 16 vCPUs (Intel Xeon).", "Together these used 2.5 vCPU-hours."]}}